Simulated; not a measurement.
{"formula": "Na4IrO5", "space_group": "P-1", "property": "relaxed structure and formation energy", "method": {"name": "r²SCAN", "program": "dft", "known_error": "On oxides and halides in our tests, it missed measured formation enthalpies by 0.07 eV per atom and volumes by 1% on average. Its competing phases and elements may have used any of our builds. Put on one zero, their energies agreed within 0.13 meV per atom in nine of ten, but about one magnetic run in fifty ended in another state."}, "notes": ["A learned potential took the relaxation's first steps, and DFT finished it. No distortion of lower symmetry was looked for, except any that an order of spins or orbitals brings, so the crystal may be unstable against one.", "The values with spin–orbit coupling rest on a further run, with no atom moved and the spins started along c. All the others leave it out.", "The hull is built from a list of measured and predicted phases of these elements, in the same method. Most of those were relaxed by a learned potential and then loosely by DFT, which in a few left the potential's cell as it was.", "In our tests the cohesive energies of 22 transition metals missed by 0.4 eV per atom on average, and a compound carries its elements' errors in proportion.", "A label such as Na1 counts that element's sites, in the structure's order.", "The formation energy is relative to bcc Na, fcc Ir and O₂ molecules.", "Its gap is called direct or indirect in the zone of the magnetic cell, which is twice as large as the crystal's primitive cell and folds its bands.", "With spin–orbit coupling a gap in r²SCAN is usually too narrow, so it needn't be nearer the real one than the gap without.", "The magnetic orders were compared without spin–orbit coupling, which is strong on Ir, and can change which is lowest.", "r²SCAN can choose the wrong magnetic order, or give one to a crystal that really has none."], "caution": "Some of these results are doubtful; see the notes after them.", "values": {"formation_energy_eV_per_atom": -1.471, "energy_above_hull_meV_per_atom": 0, "cohesive_energy_eV_per_atom": 4.03, "band_gap_eV": 1.0, "gap_is_direct": false, "least_direct_gap_eV": 1.03, "density_g_per_cm3": 5.13, "volume_Å3_per_atom": 11.79, "magnetic_order": "antiferromagnetic", "kind_of_order_is_decided_in_this_method": true, "net_moment_μB_per_formula_unit": 0.0, "formation_energy_with_spin_orbit_eV_per_atom": -1.479, "band_gap_with_spin_orbit_eV": 0.81, "dimensions_of_bonding": 3, "is_polar": false, "nearest_neighbours_Å": {"Ir–O": 1.89, "Na–O": 2.26}, "neighbours": {"Na1 and Na4": "6 O at 2.29 to 2.41 Å [NaO₆ octahedron, angles 71 to 105°]", "Na2": "6 O (2 at 2.26, 2 at 2.28 and 2 at 2.72 Å) [NaO₆ octahedron, uneven bonds, angles 73 to 107°]", "Na3": "6 O at 2.29 to 2.65 Å [NaO₆ octahedron, uneven bonds, angles 71 to 99°]", "Na5": "6 O at 2.29 to 2.51 Å [NaO₆ octahedron, angles 73 to 100°]", "Ir": "6 O at 1.89 to 2.05 Å [IrO₆ octahedron, angles 77 to 96°]", "O1, O2 and O3": "1 Ir at 1.90 to 1.93 Å and 5 Na at 2.26 to 2.65 Å", "O4": "2 Ir at 2.05 Å (103° apart) and 4 Na at 2.29 to 2.58 Å", "O5": "1 Ir at 1.89 Å and 5 Na (4 at 2.29 to 2.34 and 1 at 2.72 Å)"}, "shortest_distances_of_other_pairs_Å": {"Na–Na": 3.1, "Na–Ir": 3.17, "Ir–Ir": 3.21}, "lowest_mixture_of_other_formulas": [{"formula": "Na5IrO6", "space_group": "C2/m", "share_of_atoms": 0.6, "formation_energy_eV_per_atom": -1.429, "structure_is_from": "OQMD"}, {"formula": "Na3IrO4", "space_group": "C2/m", "share_of_atoms": 0.4, "formation_energy_eV_per_atom": -1.464, "structure_is_from": "our own calculations"}], "energy_above_that_mixture_meV_per_atom": -28}, "structure": {"cell": {"a": 5.617, "b": 5.631, "c": 8.433, "alpha": 109.2, "beta": 101.54, "gamma": 102}, "sites": [["Na", "1a", 0, 0, 0], ["Na", "1f", 0.5, 0, 0.5], ["Na", "2i", 0.0853, 0.198, 0.7041], ["Na", "2i", 0.202, 0.4001, 0.4008], ["Na", "2i", 0.2918, 0.5827, 0.0967], ["Ir", "2i", 0.3971, 0.8013, 0.7979], ["O", "2i", 0.1001, 0.6275, 0.8439], ["O", "2i", 0.1891, 0.8169, 0.5956], ["O", "2i", 0.3028, 0.0198, 0.2422], ["O", "2i", 0.3856, 0.1572, 0.9626], ["O", "2i", 0.4412, 0.4705, 0.6823]], "relaxed_in": "r²SCAN", "before_relaxation": {"source": "a guess, made by putting other elements into another crystal's structure, and relaxing or resizing it with learned potentials", "space_group": "P-1", "cell": {"a": 5.595, "b": 5.608, "c": 8.418, "alpha": 108.91, "beta": 101.55, "gamma": 101.88}, "sites": [["Na", "1a", 0, 0, 0], ["Na", "1f", 0.5, 0, 0.5], ["Na", "2i", 0.0835, 0.1984, 0.6998], ["Na", "2i", 0.2023, 0.4009, 0.4024], ["Na", "2i", 0.2918, 0.5795, 0.0979], ["Ir", "2i", 0.399, 0.805, 0.801], ["O", "2i", 0.1008, 0.6294, 0.8466], ["O", "2i", 0.1887, 0.816, 0.5936], ["O", "2i", 0.3006, 0.0161, 0.2399], ["O", "2i", 0.3872, 0.1543, 0.9632], ["O", "2i", 0.4412, 0.4699, 0.6808]]}}, "notes_on_the_results": {"notes": ["Through its 6 O, each Na shares edges with 8 to 10 Na and 2 to 4 Ir, and corners with 3 to 6 Na (Na–O–Na 160 to 164°) and 0 to 3 Ir. Through its 6 O, Ir shares edges with 11 Na and 1 Ir, and corners with 6 Na.", "Another structure of this formula, one from Alexandria in space group I4, lies 75 meV per atom above the crystal.", "The relaxed crystal is itself among the listed phases, one built by analogy with a form of K₄UO₅.", "Its band edges weren't searched for again with spin–orbit coupling, so its gap with that may be too wide.", "Without a U, the gap in r²SCAN of a compound with moments on an open d shell can be several times too narrow."]}, "run_times": {"relaxation_and_ground_state": ["The learned potential PET-MAD, first guess at the structure, which DFT may not use (20 atoms): 9 s on 4 vCPUs (Intel Xeon).", "r²SCAN single point, 26 runs (spin-polarised): from 5 s (20 atoms, 60 k-points, light settings) to 38 s (20 atoms, 196 k-points) on 16 vCPUs, summing to 6.7 min.", "r²SCAN single point (20 atoms, 60 k-points, light settings): 12 s on 4 vCPUs (Intel Xeon).", "r²SCAN relaxation, 2 runs (spin-polarised, 6 steps): 19 s (20 atoms, 96 k-points) and 30 s (40 atoms, 48 k-points) on 16 vCPUs (AMD EPYC).", "r²SCAN single point with band energies, 4 runs (40 atoms, spin-polarised): from 18 s (18 k-points, bands at 13 k-points) to 87 s (96 k-points, bands at 107 k-points) on 16 vCPUs, summing to 2.9 min.", "r²SCAN+SOC single point with band energies (40 atoms, 18 k-points, bands at 13 k-points): 47 s on 16 vCPUs (AMD EPYC).", "Together these used 3.0 vCPU-hours."]}}